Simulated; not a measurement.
{"formula": "RbKAu4As2", "space_group": "I-4", "property": "Mössbauer parameters", "of": {"nucleus": "197Au"}, "method": {"name": "r²SCAN+rVV10", "program": "dft", "known_error": "Those of linear gold(I) were 11 to 38% too small, and those of square-planar gold(III) up to 1.9 mm/s off, most of all where the measured one is near zero."}, "notes": ["Spin–orbit coupling is left out, which can move the gradients at and beside Au. In our tests it moved some heavy elements' by next to nothing, and Bi's in Bi₂Se₃ by over half.", "Where the asymmetry is near 1, the signs and Vzz's axis say little.", "The line was fitted to shifts from −1.47 to +2.45 mm/s, so one outside that range may be further off.", "The remaining notes are on the crystal's structure and ground state.", "With spin–orbit coupling a gap in r²SCAN+rVV10 is usually too narrow, so it needn't be nearer the real one than the gap without."], "caution": "The crystal's structure or ground state is in some doubt; see the notes after the results.", "values": {"sites": {"Au": {"isomer_shift_mm_per_s": null, "quadrupole_splitting_mm_per_s": -4.81, "Vzz_1e21_V_per_m2": -41.1, "asymmetry": 0.81, "Vzz_axis": "towards a neighbouring As"}}}, "structure": {"cell": {"a": 5.667, "c": 15.786}, "sites": [["Rb", "2a", 0, 0, 0], ["K", "2c", 0, 0.5, 0.25], ["Au", "8g", 0.0311, 0.2492, 0.6255], ["As", "2b", 0, 0, 0.5], ["As", "2d", 0, 0.5, 0.75]], "relaxed_in": "r²SCAN+rVV10", "starting_structure": "a calculated one from the Open Quantum Materials Database"}, "ground_state": {"method": "r²SCAN+rVV10", "program": "dft", "energy_above_hull_meV_per_atom": 108, "magnetic_order": "none"}, "notes_on_the_results": {"notes": ["The parameters are for atoms at rest. Velocities are for the γ ray of 77.3 keV. The splitting has the sign of eQVzz, for the ground level's tabulated quadrupole moment Q of +547 mb (Stone, IAEA, INDC(NDS)-0833, 2021).", "At Au the isomer shift comes out as +3.32 mm/s.", "By Löwdin's projections in the DFT code, Au's d orbitals hold 9.72 electrons, and dxy + dx²−y² − (dxz + dyz)/2 − dz² is +0.19, with z along the axis of Vzz. These counts move charge from anions to cations, so they compare only between sites with like neighbours, and to about 0.03 electron. A positive imbalance makes Vzz more positive, but uneven p orbitals, which aren't counted, often outweigh it.", "The isomer shift is against a source in Pt, from the density at the nucleus by a straight line that is fitted to the measured shifts of 12 sites. It misses those by nearly a fifth of their range, so the shift isn't given as a value.", "The remaining notes are on the crystal's structure and ground state.", "At its size, the gap in r²SCAN+rVV10 is typically 20 to 40% too narrow, by our tests, and can be under half the real one."]}, "run_times": {"this_property": ["r²SCAN+rVV10 single point with electric field gradients (8 atoms, 147 k-points): 18 s on 4 vCPUs (Intel Xeon).", "r²SCAN+rVV10 single point (8 atoms, 147 k-points): 40 s on 4 vCPUs (Intel Xeon).", "Together these used 3.9 vCPU-minutes."]}}